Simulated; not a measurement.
{"formula": "Zr3Rh2Pd", "space_group": "P4/mmm", "property": "electric field gradients and quadrupole couplings", "method": {"name": "r²SCAN", "program": "our DFT code", "known_error": "In our tests on 74 crystals, 83 quadrupole couplings of various elements lay typically 10% from the measured ones, and within 25% four times in five, though small ones can be far off."}, "notes": ["The gradients are for atoms at rest. Vzz is the tensor's principal value of largest size. A coupling is the size of eQVzz/h, for the isotope's tabulated quadrupole moment Q (Stone, IAEA, INDC(NDS)-0833, 2021). A site's number counts its element's sites in the structure's order.", "The gradient at Pd is what is left of large parts that cancel. In our repeats of gradients over 0.3 × 10²¹ V/m² that passed our other checks, our DFT code's and VASP's sizes differed by over a quarter at 3 of 36 sites of Pd and 12 of 55 of Pt."], "caution": "Some of these results are doubtful; see the notes after them.", "values": {"sites": {"Zr1": {"Vzz_1e21_V_per_m2": 0.1, "asymmetry": 0.0, "isotope": "91Zr", "quadrupole_coupling_size_MHz": 0.419, "highest_NQR_line_MHz": 0.126}, "Zr2": {"Vzz_1e21_V_per_m2": -1.7, "asymmetry": 0.0, "isotope": "91Zr", "quadrupole_coupling_size_MHz": 7.22, "highest_NQR_line_MHz": 2.17}, "Rh": {"Vzz_1e21_V_per_m2": -0.73, "asymmetry": 0.0}, "Pd": {"Vzz_1e21_V_per_m2": 1.31, "asymmetry": 0.0, "Vzz_axis": "along c", "isotope": "105Pd", "quadrupole_coupling_size_MHz": 20.9, "highest_NQR_line_MHz": 6.28}}}, "structure": {"cell": {"a": 3.256, "c": 10.176}, "sites": [["Zr", "1a", 0, 0, 0], ["Zr", "2g", 0, 0, 0.326], ["Rh", "2h", 0.5, 0.5, 0.1607], ["Pd", "1d", 0.5, 0.5, 0.5]], "relaxed_in": "r²SCAN", "starting_structure": "a calculated one from the Alexandria database"}, "ground_state": {"method": "r²SCAN", "program": "our DFT code", "energy_above_hull_meV_per_atom": 82, "magnetic_order": "none"}, "notes_on_the_results": {"notes": ["By Löwdin's projections, Pd's d orbitals hold 9.25 electrons, and dxy + dx²−y² − (dxz + dyz)/2 − dz² is −0.02, with z along the axis of Vzz. These counts move charge from anions to cations, so they compare only between sites with like neighbours, and to about 0.03 electron. A positive imbalance makes Vzz more positive, but uneven p orbitals, which aren't counted, often outweigh it.", "At Zr1, Zr2 and Rh, a coarser mesh of k-points may change the gradient by up to a quarter, or by 0.04 × 10²¹ V/m² where it is small."]}, "run_times": {"this_property": ["Our DFT code, r²SCAN single point with electric field gradients (6 atoms, 3,610 k-points): 12 s on 16 vCPUs (AMD EPYC).", "Our DFT code, r²SCAN single point with electric field gradients (6 atoms, 1,800 k-points): 16 s on 4 vCPUs (AMD EPYC).", "Our DFT code, r²SCAN single point (6 atoms, 864 k-points): 12 s on 4 vCPUs (AMD EPYC).", "Together these used 5.1 vCPU-minutes."]}}